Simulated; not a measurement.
{"material": "amorphous La₀.₅Tb₀.₅O₁.₀₉N₀.₂₇ on Si", "family": "amorphous insulators on silicon, germanium and other cubic channels", "design": {"channel": "Si", "host": "Tb", "guest": "La", "share": 0.5, "nitrogen": 0.2}, "what": "one cell of amorphous La₀.₅Tb₀.₅O₁.₀₉N₀.₂₇", "formula": "La20Tb20N10O45", "method": "Quenched from the melt with the learned potential PET-MAD, which also gave the vibrations, and relaxed with its cell in r²SCAN (our DFT code). The gap with vibrations is from one snapshot, so its difference from the gap at rest is noisy. A gap is at Γ. It passes over one filled level for every 20 anions, and up to as many empty ones that are spread over fewer than ten atoms. The optical permittivity is from r²SCAN in VASP.", "check_against_measurements": {"summary": "This method failed its check, against internal photoemission from one group on 12 channels and photoemission from seven groups on silicon. Between channels, a change in the insulator's conduction edge over the channel's valence edge was 0.68 eV off (root mean square), where 0.5 was allowed and predicting no change gives 0.70. A change of insulator was 0.69 eV off for electrons, against 0.64, and 0.87 for holes, against 0.92. Without silica, both were about twice as far off as predicting no change. Against internal photoemission, the conduction edges of insulators other than silica lay 0.5 eV too low on silicon, on average, and 0.5 eV too high on germanium. Barriers for holes were 0.7 eV too high on average, and Al₂O₃'s and HfO₂'s on silicon 0.9 to 2.3 eV too high. Nine of the alloy channels weren't compared, SiGe among them. The channel's gap, which the barrier for electrons subtracts, is unchecked, as are the density, the permittivity and the bonds.", "properties": {}}, "known_limit": "Where our DFT code holds a lanthanide's 4f shell in the core, it uses pslibrary's PAW files with an added f projector. That projector was set by agreement with VASP, so a repeat in VASP isn't wholly independent.", "caveats": ["The learned potential treated Tb as Y. DFT has Tb with its 4f shell in the core, so the edges leave out any 4f levels.", "By our own rule, a cell is partly crystallised if its cations' strongest Bragg peak is over half a perfect crystal's. Glassy ones have 0.15 to 0.4 of it, and some lie between.", "The hybrid's gaps of these glasses can miss those of real films by about 2 eV either way. Silica's is 9.9 eV against a measured 8.9 (Afanas'ev and Stesmans, 2000)."], "quench_ps": 14.4, "partly_crystallised": false, "density_g_cm3": 6.704, "optical_permittivity_zz": 4.565, "gap_ev": {"r2scan": 2.186, "hse06": 2.892, "dielectric_dependent_pbe0": 3.396, "dielectric_dependent_pbe0_with_vibrations": 3.428}, "cations": {"La": {"anions_around": 5.8, "median_bond_angstrom": 2.451}, "Tb": {"anions_around": 5.65, "median_bond_angstrom": 2.312}}, "largest_force_left_ev_angstrom": 0.056, "structure_from_learned_potential": {"lattice_angstrom": [[11.874, 0.0, 0.0], [0.0, 11.874, 0.0], [0.0, 0.0, 11.874]], "sites_fractional": [["N", 0.4064, 0.0344, 0.9092], ["Tb", 0.1999, 0.035, 0.8475], ["Tb", 0.1089, 0.2108, 0.6648], ["O", 0.6887, 0.9524, 0.9189], ["La", 0.185, 0.7522, 0.6296], ["La", 0.8126, 0.6354, 0.4765], ["N", 0.7642, 0.2297, 0.2951], ["N", 0.0033, 0.2976, 0.8089], ["O", 0.1904, 0.4246, 0.952], ["O", 0.8403, 0.7539, 0.6335], ["La", 0.6835, 0.8446, 0.7486], ["O", 0.5851, 0.2219, 0.4878], ["Tb", 0.8652, 0.6407, 0.7793], ["O", 0.8591, 0.0436, 0.4678], ["Tb", 0.0936, 0.4723, 0.7936], ["La", 0.5078, 0.6447, 0.9147], ["La", 0.6115, 0.6698, 0.2207], ["N", 0.3446, 0.8316, 0.5454], ["La", 0.7991, 0.8991, 0.3254], ["N", 0.2084, 0.5619, 0.2712], ["Tb", 0.7027, 0.0981, 0.5621], ["La", 0.3647, 0.1434, 0.0834], ["O", 0.677, 0.6531, 0.8084], ["O", 0.8777, 0.8268, 0.865], ["O", 0.8013, 0.9936, 0.6876], ["Tb", 0.3395, 0.5083, 0.6524], ["O", 0.5583, 0.0112, 0.6578], ["O", 0.2392, 0.1969, 0.9375], ["Tb", 0.5759, 0.1443, 0.3101], ["O", 0.0439, 0.0365, 0.7115], ["La", 0.3004, 0.5019, 0.1039], ["O", 0.2378, 0.5937, 0.526], ["N", 0.0383, 0.2803, 0.5008], ["O", 0.999, 0.5264, 0.6249], ["N", 0.4409, 0.7813, 0.2777], ["O", 0.2358, 0.3643, 0.6935], ["O", 0.6305, 0.7568, 0.0468], ["O", 0.7996, 0.1526, 0.9306], ["Tb", 0.8187, 0.33, 0.8902], ["La", 0.0582, 0.0008, 0.1458], ["La", 0.8523, 0.4012, 0.2467], ["La", 0.6152, 0.4259, 0.7141], ["O", 0.8311, 0.7329, 0.1945], ["O", 0.1076, 0.7957, 0.0896], ["O", 0.6466, 0.9958, 0.4021], ["Tb", 0.073, 0.2492, 0.9861], ["O", 0.4987, 0.8196, 0.827], ["La", 0.1089, 0.4627, 0.4474], ["Tb", 0.3144, 0.6747, 0.3794], ["O", 0.8097, 0.4658, 0.7719], ["O", 0.2728, 0.0991, 0.6702], ["O", 0.1937, 0.8, 0.3221], ["O", 0.6771, 0.4886, 0.2674], ["O", 0.2247, 0.6199, 0.7605], ["O", 0.3141, 0.6895, 0.0146], ["Tb", 0.3453, 0.3299, 0.8616], ["La", 0.6078, 0.1464, 0.8377], ["O", 0.4587, 0.4221, 0.5423], ["N", 0.9914, 0.2016, 0.1698], ["O", 0.8, 0.3544, 0.0705], ["La", 0.9453, 0.9208, 0.5805], ["O", 0.071, 0.0256, 0.3574], ["O", 0.0161, 0.6152, 0.8826], ["O", 0.403, 0.3309, 0.0369], ["Tb", 0.1579, 0.7259, 0.9183], ["La", 0.0319, 0.6963, 0.2563], ["Tb", 0.5975, 0.3939, 0.4147], ["O", 0.5672, 0.1092, 0.1184], ["Tb", 0.9057, 0.0254, 0.8478], ["O", 0.2215, 0.8553, 0.7956], ["O", 0.6296, 0.3341, 0.9014], ["O", 0.729, 0.2401, 0.6975], ["Tb", 0.9595, 0.1675, 0.3667], ["N", 0.0543, 0.0548, 0.9606], ["La", 0.5865, 0.371, 0.1048], ["O", 0.9553, 0.5383, 0.3596], ["Tb", 0.5116, 0.8754, 0.4312], ["O", 0.4414, 0.4934, 0.804], ["O", 0.4734, 0.2602, 0.7392], ["O", 0.8456, 0.9705, 0.1402], ["O", 0.4986, 0.308, 0.2713], ["Tb", 0.8084, 0.1561, 0.1196], ["La", 0.4089, 0.2136, 0.5671], ["Tb", 0.8031, 0.8226, 0.0317], ["La", 0.2492, 0.9759, 0.3967], ["O", 0.6661, 0.7597, 0.4034], ["La", 0.5315, 0.9285, 0.0169], ["O", 0.9422, 0.7956, 0.4147], ["O", 0.267, 0.9935, 0.1785], ["O", 0.5008, 0.5477, 0.0969], ["Tb", 0.4008, 0.9351, 0.7244], ["La", 0.8732, 0.3629, 0.6108], ["O", 0.4201, 0.0608, 0.4009], ["Tb", 0.2887, 0.8115, 0.1569], ["N", 0.7248, 0.4671, 0.534]]}, "structure_after_r2scan": {"lattice_angstrom": [[11.827, -0.311, 0.12], [-0.311, 12.165, -0.446], [0.12, -0.446, 11.761]], "sites_fractional": [["N", 0.4172, 0.0316, 0.8837], ["Tb", 0.1928, 0.0384, 0.8203], ["Tb", 0.1016, 0.2221, 0.6613], ["O", 0.689, 0.9425, 0.9165], ["La", 0.1558, 0.7177, 0.6434], ["La", 0.8015, 0.6381, 0.4684], ["N", 0.7491, 0.238, 0.2918], ["N", 0.0038, 0.3079, 0.8164], ["O", 0.197, 0.4245, 0.9593], ["O", 0.8433, 0.7471, 0.6378], ["La", 0.6859, 0.8361, 0.7408], ["O", 0.5876, 0.2152, 0.4904], ["Tb", 0.8791, 0.6446, 0.7895], ["O", 0.8608, 0.0441, 0.4649], ["Tb", 0.1023, 0.4767, 0.8127], ["La", 0.5214, 0.6434, 0.9255], ["La", 0.6076, 0.6714, 0.2299], ["N", 0.3161, 0.824, 0.5512], ["La", 0.7995, 0.8986, 0.3149], ["N", 0.1957, 0.5694, 0.2665], ["Tb", 0.7027, 0.0935, 0.5576], ["La", 0.3622, 0.146, 0.0631], ["O", 0.7102, 0.6898, 0.869], ["O", 0.9002, 0.8368, 0.8647], ["O", 0.7933, 0.9921, 0.6872], ["Tb", 0.3458, 0.5076, 0.6516], ["O", 0.5588, 0.9673, 0.6317], ["O", 0.2439, 0.1996, 0.9101], ["Tb", 0.5705, 0.1373, 0.3009], ["O", 0.0367, 0.0445, 0.7088], ["La", 0.3052, 0.5114, 0.1055], ["O", 0.2363, 0.5737, 0.5249], ["N", 0.0355, 0.2889, 0.5002], ["O", 0.0056, 0.5514, 0.6588], ["N", 0.4398, 0.7702, 0.2939], ["O", 0.2423, 0.3657, 0.7], ["O", 0.6083, 0.778, 0.0723], ["O", 0.7971, 0.1513, 0.9272], ["Tb", 0.816, 0.3257, 0.8832], ["La", 0.0693, 0.997, 0.1357], ["La", 0.8569, 0.3969, 0.2439], ["La", 0.6147, 0.3984, 0.706], ["O", 0.8217, 0.737, 0.1856], ["O", 0.114, 0.8028, 0.1019], ["O", 0.6449, 0.998, 0.3831], ["Tb", 0.0793, 0.2546, 0.9847], ["O", 0.497, 0.796, 0.8169], ["La", 0.1193, 0.4569, 0.4097], ["Tb", 0.3028, 0.6912, 0.3952], ["O", 0.7984, 0.4725, 0.7861], ["O", 0.2464, 0.1037, 0.6259], ["O", 0.1876, 0.8073, 0.3315], ["O", 0.6796, 0.4943, 0.2785], ["O", 0.2347, 0.6186, 0.7699], ["O", 0.3251, 0.6965, 0.023], ["Tb", 0.358, 0.3342, 0.8595], ["La", 0.6038, 0.1353, 0.8353], ["O", 0.465, 0.412, 0.5443], ["N", 0.9889, 0.2253, 0.174], ["O", 0.7946, 0.3518, 0.0682], ["La", 0.9385, 0.9218, 0.5774], ["O", 0.0805, 0.0385, 0.3415], ["O", 0.0251, 0.6225, 0.9013], ["O", 0.3948, 0.3351, 0.0449], ["Tb", 0.1707, 0.7366, 0.9297], ["La", 0.0286, 0.6983, 0.2541], ["Tb", 0.6081, 0.3824, 0.4123], ["O", 0.5628, 0.1102, 0.1034], ["Tb", 0.9035, 0.0199, 0.8533], ["O", 0.2101, 0.8544, 0.7962], ["O", 0.6155, 0.3168, 0.9053], ["O", 0.7374, 0.2406, 0.6946], ["Tb", 0.9637, 0.1693, 0.3637], ["N", 0.0618, 0.064, 0.9589], ["La", 0.585, 0.3678, 0.1098], ["O", 0.9574, 0.5432, 0.3687], ["Tb", 0.5123, 0.8852, 0.4445], ["O", 0.4564, 0.4921, 0.8001], ["O", 0.4722, 0.2433, 0.7305], ["O", 0.8524, 0.9746, 0.1341], ["O", 0.4925, 0.2946, 0.2747], ["Tb", 0.811, 0.1542, 0.1157], ["La", 0.4014, 0.2154, 0.5544], ["Tb", 0.7887, 0.8147, 0.018], ["La", 0.2333, 0.9784, 0.4445], ["O", 0.6668, 0.7698, 0.4157], ["La", 0.5193, 0.9288, 0.0106], ["O", 0.9362, 0.7992, 0.4093], ["O", 0.2889, 0.9881, 0.1417], ["O", 0.5111, 0.5449, 0.0952], ["Tb", 0.3993, 0.9026, 0.7257], ["La", 0.8834, 0.3901, 0.6104], ["O", 0.4108, 0.0474, 0.41], ["Tb", 0.2972, 0.8168, 0.1749], ["N", 0.7309, 0.471, 0.5393]]}, "run_times": ["r²SCAN and HSE06 on the channel's crystal in our DFT code (8 atoms): 26 s on 16 vCPUs (Intel Xeon).", "melt, quench and vibrations of the glass with PET-MAD, 6 runs (95 atoms): 1,534 to 2,235 s each on 4 vCPUs (AMD EPYC).", "r²SCAN relaxation of the glass in our DFT code, 6 runs (95 atoms): 331 to 864 s each on 16 vCPUs (AMD EPYC, Intel Xeon).", "levels of the glass in our DFT code, once with HSE06 and twice with dielectric-dependent PBE0, 6 runs (95 atoms): 306 to 1,058 s each on 16 vCPUs (AMD EPYC, Intel Xeon).", "melt and quench of the insulator on the channel with PET-MAD, 10 runs (211 atoms): 550 to 1,166 s each on 16 vCPUs (AMD EPYC, Intel Xeon).", "r²SCAN relaxation of the stack in our DFT code, 10 runs (211 atoms): 179 to 381 s each on 16 vCPUs (AMD EPYC)."]}